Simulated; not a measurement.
{"material": "amorphous Al₄₇Y₂₇Si₂₆ oxynitride with 31% N", "family": "silicate glasses and oxynitrides", "design": {"base": "Al", "second": "Y", "second_percent": 27, "third": "Si", "third_percent": 26, "fourth": null, "fourth_percent": 0, "nitrogen": 31}, "nominal_atomic_percent": {"Al": 19.49, "N": 18.14, "O": 40.38, "Si": 10.78, "Y": 11.2}, "method": "One cell of this glass, which learned potentials quenched from the melt and DFT then relaxed. One cell's values scatter about the glass's. Springs kept the hot anions from pairing. So fast a quench leaves more disorder than a real glass has, and the composition may really crystallise or unmix. VASP then calculated the cells in r²SCAN+rVV10 at one k-point, without spin. A cell counts as relaxed if no force is over 0.15 eV/Å. A learned potential proposes how the ions follow a strain or a field, and directions in which it slides are pinned. That can leave one cell's modulus a fifth too high. The moduli are Voigt's averages, an upper bound. Neighbours are counted within 1.32 times the cation's usual distance to its three nearest anions, and their means are over the cations. The mean bond length averages each kind of bond's median. The formation energy is from the elements' crystals and molecules, whose runs had their own cutoff and k-meshes, with no correction. The electrons' responses are plain r²SCAN's. The spectrum is of independent electrons on a finer mesh, with the empty bands raised by HSE06's shift. Tauc's line is fitted where α is 30,000 to 200,000 per cm, and no gap is given where it ends well below the cells' lowest transitions. The index is at 633 nm, from ε∞ in a finite field, with that spectrum's dispersion.", "check_against_measurements": {"summary": "Against measurements on dense films and bulk glasses of oxides and oxynitrides, this method's mean error, and its root-mean-square error in a change, were: density 1% low and 5% (45 cases); Young's modulus 18% low and 21% (29 cases); index 1% high and 3% (34 cases); dielectric constant κ 3% low and 37% (76 cases); Tauc gap 13% low and 23% (31 cases, and 1 with no value). Over amorphous materials of all sorts, they were 1% high and 2% for 50 bond lengths, and 1% high and 13% for 53 coordination numbers. No formation energy or thermal conductivity was compared.", "properties": {"density": {"bar": "met", "least_change_taken_as_resolved": "12%"}, "Young's modulus": {"bar": "missed, with an error in a change of 21% (23% among films), against a bar of 11% and 64% for predicting no change", "least_change_taken_as_resolved": "26%"}, "refractive index": {"bar": "missed, with an error in a change of 4.1% among films, against a bar of 3.5% and 19% for predicting no change", "least_change_taken_as_resolved": "7%"}, "dielectric constant κ": {"bar": "missed, with an error in a change of 37% (45% among films), against a bar of 15% and 90% for predicting no change", "least_change_taken_as_resolved": "45%"}, "Tauc gap": {"bar": "missed, with an error in a change of 23%, against a bar of 9% and 39% for predicting no change", "least_change_taken_as_resolved": "26%"}, "mean bond length": {"bar": "missed, with an error in a change of 2.7% among films, against a bar of 2% and 22% for predicting no change", "least_change_taken_as_resolved": "4%"}, "mean coordination number": {"bar": "missed, with an error in a change of 13% (15% among films), against a bar of 10% and 69% for predicting no change", "least_change_taken_as_resolved": "17%"}}}, "atoms_in_the_cell": {"Al": 19, "N": 18, "O": 40, "Si": 11, "Y": 11}, "density_g_per_cm3": 3.666, "youngs_modulus_gpa": 126.832, "mean_coordination": 4.732, "mean_bond_length_angstrom": 1.98, "formation_energy_ev_per_atom": -2.693, "bulk_modulus_gpa": 104.038, "shear_modulus_gpa": 48.901, "failures": [], "structure_from_the_learned_potential": {"cubic_cell_side_angstrom": 10.691, "positions_angstrom": {"Al": [[0.38, 7.771, 7.825], [6.742, 8.705, 1.042], [7.494, 6.756, 3.447], [4.724, 10.397, 2.605], [3.442, 7.766, 8.396], [5.532, 2.549, 0.814], [2.071, 5.374, 3.386], [5.848, 7.534, 6.746], [7.684, 3.748, 7.227], [5.695, 2.657, 5.128], [0.321, 1.422, 10.69], [0.068, 3.638, 5.091], [5.914, 4.688, 2.962], [1.964, 5.39, 6.585], [0.002, 2.692, 7.95], [9.903, 5.578, 7.207], [8.122, 9.463, 6.131], [9.809, 10.631, 8.495], [1.622, 0.092, 7.506]], "N": [[1.981, 6.67, 8.032], [4.843, 4.028, 4.296], [0.246, 8.521, 3.973], [5.536, 10.558, 8.119], [0.437, 4.206, 6.861], [7.73, 8.419, 2.641], [8.091, 0.13, 1.944], [7.792, 4.841, 3.149], [2.406, 6.925, 2.336], [9.545, 0.44, 10.254], [2.802, 6.034, 4.987], [1.603, 5.622, 0.073], [7.048, 9.885, 10.328], [0.906, 2.15, 4.348], [0.654, 9.433, 8.604], [0.012, 0.991, 7.227], [7.212, 2.072, 0.065], [0.552, 2.583, 1.382]], "O": [[4.352, 2.286, 10.194], [3.059, 9.017, 9.58], [8.912, 3.478, 5.435], [8.192, 5.398, 7.219], [3.326, 10.239, 3.627], [8.211, 10.085, 7.83], [9.859, 6.745, 8.577], [8.721, 4.46, 10.55], [5.996, 10.363, 3.8], [1.743, 0.255, 10.683], [4.647, 1.366, 1.916], [2.71, 3.989, 2.503], [0.828, 2.59, 9.475], [3.478, 4.32, 6.623], [8.84, 2.891, 8.397], [8.491, 10.349, 4.653], [3.01, 4.227, 9.071], [3.981, 6.579, 9.625], [4.979, 9.125, 1.376], [6.594, 7.08, 0.354], [6.955, 2.353, 3.992], [5.717, 6.468, 3.055], [9.325, 2.695, 3.011], [9.766, 8.795, 6.352], [4.318, 1.652, 5.494], [6.69, 7.962, 8.307], [5.346, 4.229, 1.349], [5.509, 5.989, 6.078], [4.218, 8.199, 6.943], [1.01, 8.447, 0.495], [0.21, 6.725, 6.169], [10.33, 6.744, 1.605], [8.634, 7.007, 4.797], [2.045, 9.885, 6.028], [6.757, 4.135, 8.957], [6.283, 2.901, 6.726], [0.378, 4.873, 3.809], [6.553, 8.823, 5.841], [0.058, 0.287, 2.762], [3.08, 0.867, 8.049]], "Si": [[7.998, 0.528, 0.333], [6.805, 9.64, 8.667], [7.895, 3.276, 9.789], [0.108, 1.905, 2.836], [2.534, 5.721, 9.382], [1.21, 6.881, 1.138], [1.55, 9.474, 10.049], [10.045, 7.691, 5.088], [7.52, 10.063, 3.303], [4.259, 5.173, 5.41], [8.178, 3.383, 3.953]], "Y": [[3.15, 2.195, 3.691], [2.401, 3.414, 0.366], [9.912, 9.096, 1.983], [9.832, 4.597, 1.754], [7.753, 6.231, 9.39], [2.431, 8.284, 4.216], [4.559, 6.669, 1.173], [4.553, 10.287, 6.116], [4.311, 2.75, 7.971], [4.386, 0.092, 9.969], [0.142, 0.001, 5.01]]}}, "structure_relaxed_by_dft": {"cubic_cell_side_angstrom": 10.683, "positions_angstrom": {"Al": [[0.355, 7.785, 7.805], [6.702, 8.656, 1.034], [7.464, 6.765, 3.454], [4.711, 10.385, 2.599], [3.441, 7.774, 8.366], [5.541, 2.543, 0.804], [2.063, 5.383, 3.396], [5.845, 7.528, 6.733], [7.708, 3.713, 7.17], [5.678, 2.646, 5.108], [0.34, 1.431, 0.016], [0.051, 3.647, 5.093], [5.905, 4.684, 2.957], [1.955, 5.385, 6.587], [0.005, 2.695, 7.953], [9.882, 5.578, 7.21], [8.125, 9.438, 6.133], [9.803, 10.63, 8.495], [1.623, 0.108, 7.502]], "N": [[1.968, 6.676, 8.024], [4.834, 4.026, 4.287], [0.248, 8.515, 3.968], [5.534, 10.542, 8.15], [0.429, 4.205, 6.863], [7.705, 8.421, 2.625], [8.124, 0.163, 1.968], [7.784, 4.852, 3.15], [2.395, 6.945, 2.37], [9.561, 0.437, 10.26], [2.798, 6.024, 4.994], [1.708, 5.658, 0.107], [7.095, 9.835, 10.34], [0.899, 2.161, 4.365], [0.653, 9.438, 8.599], [0.012, 0.999, 7.226], [7.202, 2.04, 0.054], [0.571, 2.596, 1.402]], "O": [[4.347, 2.291, 10.186], [3.059, 9.009, 9.564], [8.876, 3.469, 5.442], [8.174, 5.38, 7.213], [3.305, 10.254, 3.612], [8.211, 10.07, 7.828], [9.832, 6.752, 8.574], [8.709, 4.435, 10.539], [5.985, 10.362, 3.789], [1.766, 0.267, 10.67], [4.648, 1.351, 1.884], [2.713, 4.006, 2.504], [0.82, 2.613, 9.484], [3.474, 4.307, 6.618], [8.833, 2.876, 8.382], [8.485, 10.331, 4.656], [3.003, 4.224, 9.05], [4.02, 6.577, 9.563], [4.954, 9.133, 1.348], [6.551, 7.039, 0.35], [6.936, 2.354, 3.963], [5.694, 6.464, 3.043], [9.325, 2.705, 3.024], [9.775, 8.774, 6.362], [4.299, 1.647, 5.476], [6.678, 7.946, 8.299], [5.341, 4.218, 1.341], [5.509, 5.978, 6.074], [4.204, 8.186, 6.896], [1.019, 8.461, 0.503], [0.209, 6.704, 6.16], [10.328, 6.734, 1.574], [8.608, 7.022, 4.801], [2.041, 9.877, 6.037], [6.73, 4.102, 8.944], [6.291, 2.876, 6.697], [0.366, 4.882, 3.814], [6.549, 8.821, 5.835], [0.088, 0.291, 2.762], [3.091, 0.869, 8.032]], "Si": [[8.014, 0.511, 0.349], [6.809, 9.62, 8.679], [7.877, 3.251, 9.77], [0.112, 1.912, 2.848], [2.56, 5.729, 9.357], [1.228, 6.901, 1.15], [1.554, 9.475, 10.035], [10.044, 7.671, 5.079], [7.512, 10.064, 3.297], [4.253, 5.162, 5.406], [8.158, 3.387, 3.942]], "Y": [[3.131, 2.174, 3.672], [2.428, 3.418, 0.364], [9.904, 9.107, 1.976], [9.823, 4.598, 1.749], [7.713, 6.201, 9.377], [2.444, 8.288, 4.247], [4.507, 6.598, 1.152], [4.537, 10.298, 6.155], [4.343, 2.762, 7.975], [4.367, 0.094, 9.999], [0.137, 10.682, 5.016]]}}, "run_times": ["melt and quench on the learned potential PET-MAD-S 1.6 (with VASP's single points, to correct its pressure), 6 runs (99 to 101 atoms): 5,257 to 8,368 s each on 4 vCPUs (AMD EPYC).", "r²SCAN+rVV10 relaxation in VASP, 6 runs (99 to 101 atoms): 217 to 813 s each on 16 vCPUs (AMD EPYC, Intel Xeon).", "r²SCAN response to a field in VASP, 4 runs (99 to 101 atoms): 1,253 to 1,791 s each on 16 vCPUs (AMD EPYC).", "r²SCAN+rVV10 force constants in VASP, 4 runs (99 to 101 atoms): 368 to 793 s each on 16 vCPUs (AMD EPYC, Intel Xeon).", "r²SCAN+rVV10 elastic constants in VASP, 6 runs (99 to 101 atoms): 561 to 1,410 s each on 16 vCPUs (AMD EPYC, Intel Xeon).", "HSE06 levels in VASP, 4 runs (99 to 101 atoms): 121 to 255 s each on 16 vCPUs (AMD EPYC, Intel Xeon).", "r²SCAN optical spectrum in VASP, 4 runs (99 to 101 atoms): 521 to 1,066 s each on 16 vCPUs (AMD EPYC, Intel Xeon)."]}